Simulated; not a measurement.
{"fragment": "H", "formula": "H", "face": "RuAl(100)", "about": "Part of a network of reactions for the thermal atomic layer deposition of RuAl on itself. The slab was cut from the crystal at rev-vdW-DF2's lattice (a = 2.993 Å), and is 8.8 Å thick, with its lowest 57% of atoms held and Al outermost. In rev-vdW-DF2 it had the lowest surface energy of 8 endings of 5 low-index faces that aren't polar, each in its smallest cell, at chemical potentials midway between those of the film's equilibria with its two neighbouring solids. In rev-vdW-DF2's tests of this slab with Cl, CO and an adatom, a finer k-mesh than the energies' moved an energy of adsorption by up to 0.02 eV (0.9%), a wider cell (where the site was the same) by 0.02 eV (0.9%), and more held layers by 0.02 eV (1.2%), where the percentages are of those energies' mean size.", "method": "Plane-wave PAW DFT. rev-vdW-DF2 made the structures and vibrations, from starts that learned potentials proposed, and r²SCAN+rVV10, optB88-vdW and RPBE are single points on those structures. optB88-vdW is close kin to rev-vdW-DF2, so their agreement shows little, and RPBE has no dispersion, so it binds large fragments too weakly. A star marks what is adsorbed. Each fragment is alone in its cell on a clean face, where a film that grows is crowded and rough. Energies are electronic, with no zero-point energy unless they say so. The slab is Al48Ru36, with its lowest 48 atoms held, in a cell of 1.07 nm² by 25 Å, with a dipole correction. Its k-mesh is 2×2 shifted for structures and 3×3 for energies, which are extrapolated from a Gaussian smearing of 0.2 eV. Each energy had a search for lower electronic states. rev-vdW-DF2's also tested for a magnet, and the other methods have spin only where it found one. Free molecules and solids were relaxed in rev-vdW-DF2 too, in cells and meshes of their own, and each method has one cutoff for them and the slab. Atoms count as bonded within 1.22 times the sum of their covalent radii plus 0.1 Å, and hollows of different stacking aren't told apart. Wavenumbers are with the slab held still, so by the reduced mass the stretch of a bond to one of its atoms is too low, by up to about half where that atom is much the lighter.", "search": "The learned potential PET-MAD relaxed 32 starts, which were made by docking it at random sites. Another learned potential relaxed 48 more starts. DFT relaxed 2 of the proposed structures.", "known_errors": ["Against 9 binding energies of H, O and small molecules on Ru, Rh and Ir, derived from measurements, the mean absolute error was 0.33 eV (29% of the mean size) in rev-vdW-DF2, 0.49 (43%) in r²SCAN+rVV10, 0.33 (29%) in optB88-vdW and 0.29 (25%) in RPBE. In rev-vdW-DF2, all of them were too strong. RPBE's error is mostly that of NH₃ and two alkanes, which it binds too weakly or not at all. In rev-vdW-DF2, 7 differences between them of over 0.2 eV (0.61 on average) were 25% off, and 100% had the right sign. So rev-vdW-DF2 missed our pass mark (0.2 eV and 25%, with differences under 50% off and 85% right in sign). Trends between faces are barely tested. No measured case had a halogen, a precursor or a large ligand, or was on Mo or a compound.", "A random 75 early fragments were searched again, about three times as hard and from another seed. In rev-vdW-DF2 that found a state over 0.1 eV lower (3% of a mean formation energy) in 6 of them, by at most 0.8 eV. The larger ones among them had had about 50 to 65 starts on PET-MAD, where later ones have 112."], "formation_energy_eV": {"reaction": "0.5 H2(g) → H*", "rev-vdW-DF2": -0.19, "r²SCAN+rVV10": -0.1, "optB88-vdW": -0.25, "RPBE": -0.16, "range": "0.15 eV, 86% of their mean size (0.15 eV without RPBE)", "signs": "agree"}, "in_rev-vdW-DF2": {"bonded": "H to 1 Al", "bonds_to_the_slab_Å": {"H1–Al(s)": [1.62]}, "bader_charge_e": -0.77, "work_function_eV": {"clean": 3.36, "with_it": 3.79}, "largest_move_of_a_slab_atom_Å": 0.31, "wavenumbers_cm-1": "498 502 1695", "poses_and_their_eV_above_it_on_the_structures_mesh": [["H to 1 Al", 0.0], ["H to 1 Ru", 0.26]], "structure_Å": "H1 0.00 0.00 1.93; Al(s) 0.00 0.00 0.31"}, "run_times": ["a search for a fragment's poses with the learned potential PET-MAD (85 atoms): 38 s on 16 vCPUs (AMD EPYC).", "relaxations with a learned potential, and not DFT (85 atoms): 1 s on one shared H100.", "rev-vdW-DF2 relaxation of a slab, 3 runs (84 to 85 atoms): 28 to 44 s each on 16 vCPUs (AMD EPYC).", "rev-vdW-DF2 single point on a slab, with a search for lower electronic states, 3 runs (84 to 85 atoms): 19 to 296 s each on 16 vCPUs (AMD EPYC).", "r²SCAN+rVV10 single point on a slab, with a search for lower electronic states, 2 runs (84 to 85 atoms): 89 to 156 s each on 16 vCPUs (AMD EPYC).", "optB88-vdW single point on a slab, with a search for lower electronic states, 2 runs (84 to 85 atoms): 42 to 52 s each on 16 vCPUs (AMD EPYC).", "RPBE single point on a slab, with a search for lower electronic states, 2 runs (84 to 85 atoms): 21 to 44 s each on 16 vCPUs (AMD EPYC).", "rev-vdW-DF2 force constants of an adsorbate by finite differences in the DFT code (85 atoms): 83 s on 16 vCPUs (AMD EPYC)."]}